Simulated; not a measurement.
{"formula": "La2AgC", "space_group": "Cmcm", "property": "Bader charges", "method": {"name": "r²SCAN, with Bader's analysis of the density", "program": "our DFT code", "known_error": "In our tests on over 100 crystals, our DFT code's and VASP's mean charges of an element differed by 0.01 e in the median, and by about 0.3 e at most, in perchlorates, where our DFT code's match a calculation with all the electrons."}, "notes": ["A Bader charge is not an oxidation state: in a salt it's usually smaller, and in an alloy it also counts how the atoms share the space.", "Our own script averages the atoms' charges, and gives any maximum of the density on a bond between two like atoms of a non-metal or metalloid to those atoms.", "Electrons between the atoms, as in an electride, count as an atom's unless the density has a maximum there."], "values": {"mean_charges_e": {"La": 1.42, "Ag": -0.89, "C": -1.95}, "mean_basin_volumes_Å3": {"La": 23.8, "Ag": 30.2, "C": 18.6}}, "structure": {"cell": {"a": 3.688, "b": 19.12, "c": 5.478}, "sites": [["La", "4c", 0, 0.1, 0.25], ["La", "4c", 0, 0.2915, 0.25], ["Ag", "4c", 0, 0.462, 0.25], ["C", "4c", 0, 0.6943, 0.25]], "relaxed_in": "r²SCAN", "starting_structure": "a calculated one from the Open Quantum Materials Database"}, "ground_state": {"method": "r²SCAN", "program": "our DFT code", "energy_above_hull_meV_per_atom": 45, "magnetic_order": "none"}, "run_times": {"this_property": ["Our DFT code, r²SCAN single point with Bader charges (8 atoms, 450 k-points): 26 s on 4 vCPUs (AMD EPYC)."]}}